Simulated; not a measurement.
{"formula": "BaNp6F25", "space_group": "R-3m", "property": "plasma frequency and Fermi velocity", "method": {"name": "r²SCAN+U (U = 1 eV on Np)", "program": "The DFT code and BoltzTraP2 26.3.1", "known_error": "In our tests on 28 metals, its plasma frequencies missed the measured ones by 13% in the median and were mostly too high, most of all in the magnets Fe and FeSn, at 1.7 and 2.6 times the measured."}, "notes": ["BoltzTraP2 interpolated the bands from 165 irreducible k-points. The sums over the Fermi surface are at 300 K, without spin–orbit coupling. The plasma frequency is Drude's, unscreened. All electrons are taken to have one mean free path λ, which isn't calculated. Correlations that make electrons heavier are left out.", "In reality an actinide's 5f bands are much changed by spin–orbit coupling and by correlation, which are left out, so these figures are only a rough guide wherever those bands reach the Fermi level.", "These figures depend on the U, and this method can leave a real Mott insulator metallic.", "These are the figures of the magnetic order that is given, and can change much with that order.", "The remaining notes are on the crystal's structure and ground state.", "The ground state's moments on neptunium are the spins alone, without the orbital moments that spin–orbit coupling brings. The real moments on neptunium, and their order, may be quite different, or they may vanish.", "r²SCAN+U can choose the wrong magnetic order, or give one to a crystal that really has none."], "caution": "The crystal's structure or ground state is in some doubt; see the notes after the results.", "structure": {"cell": {"a": 8.101, "c": 24.63}, "sites": [["Ba", "3a", 0, 0, 0], ["Np", "18h", 0.166, 0.834, 0.2417], ["F", "6c", 0, 0, 0.2109], ["F", "6c", 0, 0, 0.449], ["F", "9e", 0.5, 0, 0], ["F", "18g", 0.324, 0, 0.5], ["F", "18h", 0.1481, 0.8519, 0.73], ["F", "18h", 0.1513, 0.8487, 0.6031]], "relaxed_in": "r²SCAN+U (U = 1 eV on Np)", "starting_structure": "a guess, made by putting other elements into another crystal's structure, and relaxing or resizing it with learned potentials"}, "values": {"plasma_frequency_eV": 0.47, "rms_fermi_velocity_1e5_m_per_s": 0.57, "resistivity_times_mean_free_path_1e-16_ohm_m2": 142, "lowest_plasma_frequency_eV": 0.31, "highest_plasma_frequency_eV": 0.68, "resistivity_times_mean_free_path_along_best_axis_1e-16_ohm_m2": 73.7, "resistivity_times_mean_free_path_along_worst_axis_1e-16_ohm_m2": 262, "spin_polarisation_of_current_percent": 100}, "ground_state": {"method": "r²SCAN+U", "program": "dft", "energy_above_hull_meV_per_atom": 0, "magnetic_order": "ferromagnetic", "kind_of_order_is_decided_in_this_method": false}, "notes_on_the_results": {"notes": ["The plasma frequency is 0.31 eV in the ab plane and 0.68 along c, with a root mean square of 0.47.", "The resistivity times λ is 262 × 10⁻¹⁶ Ω m² in the ab plane and 73.7 along c, with a harmonic mean of 142.", "The mean plasma frequency is 0.47 eV for the majority spin and 0.00 eV for the minority spin, which add in squares. In these sums the two spins have 0.37 and 0.00 states per eV and atom. With one relaxation time, the current's spin polarisation is 100%, in favour of the majority spin.", "The remaining notes are on the crystal's structure and ground state.", "The magnetic order is undecided, since the lowest states are too close to rank with confidence.", "The ground state's Fermi level lies about 0.1 eV above a gap of about 1.6 eV, with 1 electron between them for every 32 atoms. A functional without exact exchange, or a high symmetry, can spread out a carrier that the real crystal traps.", "The crystal comes out as a metal with its U, which suits insulators: a U favours moments, and an order of charges or orbitals that would open a gap can be missed."]}, "run_times": {"this_property": ["r²SCAN+U single point with band energies, 5 runs (32 atoms, 200 k-points, spin-polarised): from 3.3 min (bands at 28 k-points) to 11 min (bands at 320 k-points) on 16 vCPUs (Intel Xeon), summing to 38 min.", "BoltzTraP2, band interpolation and Boltzmann transport, 3 runs (32 atoms, 6 bands): from 3 s (55 irreducible k-points) to 4 s (165 irreducible k-points) on 4 vCPUs (AMD EPYC), summing to 11 s.", "Together these used 10 vCPU-hours."]}}